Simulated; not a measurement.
{"film": "amorphous In–Ga–Zn oxide (In:Ga:Zn = 1:1:4)", "defect": "an oxygen vacancy", "method": "Plane-wave PAW DFT in VASP 6.6.1, with the potentials In_d, Ga_d_GW, Zn, O and H, at 450 eV, in a periodic amorphous cell of about 72 metal atoms, made self-consistent at the one k-point (¼, ¼, ¼). Each run begins with a rough one in PBEsol, which in a charged cell gives a BRMIX warning, as it starts from neutral atoms. Every run is a single point at a structure that r²SCAN relaxed in our DFT code, in a cell that a learned potential had quenched. A defect's structure is a minimum from a search about one site. It needn't be the lowest there, nor its charge the stable one. The cell has one defect for about 100 O, and a uniform background cancels any charge. Its O are matched to the perfect film's by the least movement, which also names any vacant site, and a distance from the defect is from the nearest of that site and its H. r²SCAN and LAK are meta-GGAs, and HSE06 is a screened hybrid. A shift is a core electron's binding energy, as XPS sees it, less its element's mean in the perfect cell. An initial-state shift has no hole, and is that of the depth of r²SCAN's 1s level, for the metals too. A shift with the hole comes from the cost in total energy of taking an electron from one atom's O 1s, In 3d, Ga 2p or Zn 2p shell and out of the cell, while the valence electrons relax, without spin, and the atoms and the other core electrons are held. That cost less the 1s level's depth is set against its mean over eight O, or two atoms of that metal, drawn at random from the perfect cell, and the difference is added to the initial-state shift. A defect's cell is aligned with the perfect one on the levels of the half of the atoms that lie furthest from the defect. The atoms described are any hydroxyl's O, the nearest metal to any H on metal and, where electrons are trapped, the nearby metal or pair of metals whose spheres gain most s electrons in r²SCAN. Beside an H, those must also match the metals that hold the electrons in our DFT code. If that leaves no O or no metal, the most changed one is added, which is that within 4 Å whose 1s level the defect moves most, up or down. In, Ga and Zn count as bonded to O within 2.65, 2.35 and 2.5 Å, and to H within 2.45, 2.2 and 2.25, and H to O within 1.3.", "film's_making": "The film is modelled by 6 cubic, periodic and stoichiometric cells of 156 atoms, with no surface and no hydrogen of their own. A learned potential cooled each from a melt, at 10 K/ps from 1,900 to 700 K, at no pressure. 2 more of this film's cells were dropped for beginning to crystallise. r²SCAN relaxed the cells to zero pressure, though a cube keeps a shear stress of about 1 GPa, and aged them: it put a vacancy (neutral, and +2) or a proton at each O, or a hydride beside each metal atom, relaxed, undid that and relaxed again, and kept any form that was over 0.04 eV lower with no O–O or metal–metal bond. A wider search can still find lower ones. A sputtered or ALD film isn't made so, and its structure may differ.", "known_errors": "An initial-state shift can have the wrong sign beside a defect: in our first 450 or so defects, r²SCAN's hole added 0.4 to 1.0 eV at a hydroxyl, and took 0.3 to 1.0 eV from a metal with trapped electrons, 0.2 ± 0.1 from a hydride's metal and 0.1 ± 0.2 from an O beside a vacancy. Beside a charged defect that was alone, with no free carriers, the shifts would be roughly 0.2 eV higher for each positive charge and lower for each negative one, which can be 100% of them, and that isn't added. The few drawn atoms leave the zero of the shifts with a hole unsure by about 0.04 eV, or 8% of a shift of 0.5 eV. In five defects' cells, a cutoff of 600 eV or four k-points moved r²SCAN's shifts by at most 0.01 eV, or 2% of their mean size. Between gases, such shifts were within about 5% of those of PySCF with all electrons, though each metal had only two or three gases. No larger cell was tried, and no second code has repeated a film.", "lab_check": "Against hydroxyls' measured O 1s shifts in eight crystalline hydroxides and oxyhydroxides, r²SCAN's were 14% (0.16 eV) off on average, mostly too small, which passes our bar of 25%. LAK's and HSE06's were 12% off. In amorphous InGaZnO₄, ZnGa₂O₄ and ZnAl₂O₄, seven separations of O 1s from a metal's line, less the same in that metal's own oxide, were 92% (0.23 eV) off in r²SCAN, which misses that bar, though the sources themselves scatter by 0.1 to 0.3 eV. The shifts of metal–metal bonds in GaSe and InSe had the right sign and were 33% too small, but are too few for a test. No shift at a vacancy or a hydride was checked.", "series": "XPS shifts: oxygen vacancies in amorphous In–Ga–Zn oxide (In:Ga:Zn = 1:1:4)", "cell": {"name": "cell 3, site 128", "atoms_with_no_defect": "In12 Ga12 Zn48 O84", "side_Å": 12.46, "film's_density_g/cm³": 5.7}, "charge": "0", "metals_about_the_vacant_site_in_the_perfect_film": "InZn3", "atoms_within_4_Å_of_the_defect_or_described_below,_by_their_numbers_in_this_cell,_xyz_in_Å": "the vacant site: 0.00 0.00 0.00; Zn 62: 1.29 0.81 0.10; Zn 44: -1.06 0.92 -0.93; Zn 39: 0.77 -1.19 -1.16; In 0: 0.01 -1.28 1.90; O 97: 1.76 -1.92 0.54; O 102: -1.63 2.08 0.54; O 75: -2.46 -0.36 -1.39; O 110: -2.03 -0.33 2.12; O 107: 0.78 0.40 2.85; O 118: 1.76 2.49 -0.74; O 76: -0.37 -2.55 -1.86; O 94: -1.10 -2.78 1.10; O 125: 3.03 0.58 1.12; Zn 32: -2.97 -1.36 0.45; O 104: -0.73 1.99 -2.61; Ga 23: -2.03 1.56 2.25; O 131: 1.64 -0.83 -2.91; Ga 19: -2.07 -1.87 -2.45; Zn 57: 3.67 -1.23 0.56; Zn 51: 2.60 -0.30 2.92", "atoms": [{"line": "O 1s of atom 118", "is": "the most changed O within 4 Å", "neighbours_(and_how_many_O_each_metal_has)": "Zn at 1.93 Å (2 O), Zn at 2.05 Å (4 O), In at 2.14 Å (5 O), In at 2.15 Å (5 O)", "from_the_defect_Å": 3.14, "in_the_perfect_film": "Zn at 2.01 Å (4 O), In at 2.10 Å (5 O), Zn at 2.10 Å (5 O), In at 2.17 Å (5 O)", "moved_from_there_Å": 0.05, "initial-state_shift_in_r²SCAN_eV": 0.3, "of_which_the_change_from_the_perfect_film_eV": 0.52, "shift_with_the_hole_eV": {"r²SCAN": 0.05, "LAK": 0.03, "HSE06": 0.08}}, {"line": "Zn 2p of atom 62", "is": "a metal with a share of the trapped electrons", "neighbours": "O at 1.93 and 2.03 Å; nearest metal Zn at 2.42 Å", "from_the_defect_Å": 1.53, "in_the_perfect_film": "O at 1.91, 2.07, 2.10, 2.13 and 2.19 Å; nearest metal In at 2.67 Å", "moved_from_there_Å": 1.0, "s_electrons_gained_in_r²SCAN": 0.15, "initial-state_shift_in_r²SCAN_eV": 1.5, "of_which_the_change_from_the_perfect_film_eV": 1.51, "shift_with_the_hole_eV": {"r²SCAN": 0.81, "LAK": 0.8, "HSE06": 0.8}}, {"line": "Zn 2p of atom 39", "is": "a metal with a share of the trapped electrons", "neighbours": "O at 1.91, 1.99 and 2.10 Å; nearest metal Zn at 2.42 Å", "from_the_defect_Å": 1.83, "in_the_perfect_film": "O at 1.95, 1.95, 1.96 and 2.04 Å; nearest metal In at 3.10 Å", "moved_from_there_Å": 0.16, "s_electrons_gained_in_r²SCAN": 0.06, "initial-state_shift_in_r²SCAN_eV": 0.8, "of_which_the_change_from_the_perfect_film_eV": 1.07, "shift_with_the_hole_eV": {"r²SCAN": 0.2, "LAK": 0.15, "HSE06": 0.16}}], "other_atoms_within_4_Å": {"columns": "the atom (and its neighbours), its distance from the defect in Å, its initial-state shift in r²SCAN, and the change in that from the perfect film, in eV", "rows": ["Zn 44 (3 O, was 4 O) 1.69 0.43 0.95", "In 0 (5 O, was 6 O) 2.29 0.26 0.45", "O 97 (InZn3) 2.66 0.20 0.26", "O 102 (GaZn2) 2.69 -0.40 0.07", "O 75 (GaZn3) 2.84 -0.19 0.19", "O 110 (In2GaZn) 2.95 0.35 0.13", "O 107 (In2Zn, was In2Zn2) 2.98 0.02 -0.01", "O 76 (GaZn3) 3.18 -0.17 0.13", "O 94 (InGaZn2) 3.19 -0.06 0.12", "O 125 (GaZn3) 3.28 0.50 0.30", "Zn 32 (6 O) 3.29 0.01 0.01", "O 104 (InZn3) 3.36 0.25 0.01", "Ga 23 (4 O) 3.41 0.06 0.03", "O 131 (InGaZn) 3.44 -0.05 -0.01", "Ga 19 (5 O) 3.71 -0.23 0.10", "Zn 57 (4 O) 3.91 0.33 0.18", "Zn 51 (4 O) 3.92 0.15 0.12"]}, "initial-state_shifts_in_r²SCAN_of_the_cell's_83_O": {"mean_change_from_the_perfect_film_of_the_11_within_4_Å_eV": 0.15, "greatest_eV": {"here": 0.77, "at_the_same_sites_in_the_perfect_film": 0.78}, "number_over_+0.8_eV": {"here": 0, "at_the_same_sites_in_the_perfect_film": 0}}, "mean_seconds_for_one_hole_on_16_vCPUs,_with_the_last_two_starting_from_r²SCAN's_orbitals": {"the start in PBEsol": 283, "r²SCAN": 505, "LAK": 399, "HSE06": 2664}, "run_times": ["r²SCAN ground state, with core levels and field gradients, in VASP, 2 runs (155 to 156 atoms): 456 to 847 s each on 16 vCPUs (AMD EPYC).", "single points with a core hole in r²SCAN, then LAK, then HSE06, in VASP, 3 runs (155 atoms): 2,874 to 4,483 s each on 16 vCPUs (AMD EPYC, Intel Xeon).", "LAK ground state, with core levels and field gradients, in VASP (155 atoms): 666 s on 16 vCPUs (AMD EPYC).", "HSE06 ground state, with core levels and field gradients, in VASP (155 atoms): 2,336 s on 16 vCPUs (AMD EPYC)."]}